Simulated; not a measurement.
{"formula": "Ca4Ag2Sn", "space_group": "R-3m", "property": "optical response and colour of a metal", "method": {"name": "r²SCAN", "program": "dft", "known_error": "In our tests on 21 metals, its reflectance near 633 nm missed the measured one by 4 percentage points in the median, but by 19 to 28 in copper, TiN and AuAl₂, and in an earlier test by 38 in VN."}, "notes": ["The spectrum is that of independent particles, without local fields or spin–orbit coupling. The free electrons' damping isn't calculated, but taken as 0.1 eV. The transitions between bands are smeared by 0.1 eV, and their lifetimes, which would smooth peaks and dips, are left out.", "A reflectance is a flat surface's at normal incidence, and the colour is that of its mirror reflection in daylight. They and ε are means over polarisations. The film is free-standing and has that mean ε, and the sunlight is AM1.5G. The sphere is far smaller than the wavelength, and a value for a range is a mean over photon energy. The dip is the lowest clear local minimum from 390 to 750 nm, and its place is only rough.", "r²SCAN puts the filled d bands of Ag too high, so any transitions from them begin too low, in a true metal by some tenths of an eV.", "The lowest plasmon is taken as the first energy at which ε₁ rises through zero with an ε₂ under 2, or under 5 if that zero is sharp. The strongest peak of energy loss can lie far higher. Over 8 eV ε₁ often grazes zero, so the plasmon can be many eV wide, and another zero could have counted. Its energy hasn't been tested against measurement."], "values": {"unscreened_plasma_energy_of_free_electrons_eV": 3.16, "least_unscreened_plasma_energy_over_polarisations_eV": 3.06, "polarisation_of_plasmon_and_onset": "none, as they are those of the mean ε", "lowest_plasmon_eV": 10.51, "interband_onset_eV": null, "reflectance_percent": {"450 nm": 50, "550 nm": 63, "633 nm": 61, "650 nm": 60}, "permittivity_at_633_nm": {"ε1": -7.6, "ε2": 16}, "dip_in_reflectance": {"wavelength_nm": 720, "reflectance_percent": 58}, "interband_ε2": {"0.5 eV": 37, "0.75 eV": 31, "1 eV": 30, "1.25 eV": 31, "1.5 eV": 21, "2 eV": 15, "3 eV": 5.3, "5 eV": 4.3}, "plasmonic_quality_−ε1/ε2_at_633_nm": 0.47, "colour_CIELAB": {"L*": 83, "a*": -6, "b*": 10, "C*": 12}, "sunlight_absorbed_by_an_opaque_piece_percent": 41, "daylight_through_a_10_nm_film_percent": 35, "width_of_hyperbolic_range_eV": 0.0, "absorption_of_a_small_sphere_in_water_um2_per_um3": {"400 to 700 nm": 34, "700 to 1350 nm": 6.0}, "mean_interband_ε2_from_800_to_2500_nm": 30}, "structure": {"cell": {"a": 5.24, "c": 25.544}, "sites": [["Ca", "6c", 0, 0, 0.1273], ["Ca", "6c", 0, 0, 0.3795], ["Ag", "6c", 0, 0, 0.2509], ["Sn", "3a", 0, 0, 0]], "relaxed_in": "r²SCAN", "starting_structure": "a calculated one from the Alexandria database"}, "ground_state": {"method": "r²SCAN", "program": "dft", "energy_above_hull_meV_per_atom": 105, "magnetic_order": "none"}, "notes_on_the_results": {"notes": ["The free electrons' plasma energy is 3.16 eV (3.1 across c and 3.3 along c). The mean ε₁ first rises through zero at 0.76 eV, but with an ε₂ of 33 that is too damped to count as a plasmon. The lowest zero that is sharp, or has little loss, is the plasmon at 10.51 eV.", "The mean ε₂ of the transitions between bands is already over 1 at 0.3 eV, the lowest energy that is looked at, so no onset is given. A clear window, in which it stays under 1 just above the plasmon, is looked for only where the plasmon lies under 5 eV.", "At 633 nm, depending on the polarisation, it reflects 60% across c and 64% along c, a contrast of 5 points by the unrounded values.", "Between 0.5 and 5 eV, a small sphere of it in water absorbs with its most prominent peak at 4.24 eV, where its cross-section for each volume is 85 μm² per μm³ and ε is −1.3 + 3.9i. The sphere's plasmon needs ε₁ near −3.5 and a small ε₂.", "From 0.70 eV to 1.19 eV, ε₁ is negative for one polarisation and positive for another, and that is the widest of several such stretches. But to count as hyperbolic it has to be larger in size than ε₂ in both, and no such range is 0.05 eV wide. Within that stretch it comes nearest at 0.84 eV, where ε is 4.4 + 30i across c and −4.5 + 35i along c."]}, "run_times": {"this_property": ["r²SCAN single point with independent-particle optics (7 atoms, 338 k-points, 169-point k-mesh for the optics, 123 bands, k·p interpolation between the k-points): 65 s on 4 vCPUs (AMD EPYC)."]}}